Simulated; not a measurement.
{"formula": "KU2(PO4)3", "space_group": "R-3c", "property": "refractive index and optical absorption", "method": {"name": "r²SCAN+U by independent particles, moved to HSE06's gap, without excitons, local fields, phonons or spin–orbit coupling", "program": "dft", "known_error": "We have no test on magnets, and in our tests on 54 other crystals with direct gaps over 1.2 eV, it missed the refractive index measured below the gap by 3% on average."}, "notes": ["Spin–orbit coupling, which is left out, splits a partly filled f shell, and may change the gap and this spectrum markedly.", "The onsets share the error of HSE06's gap. We have no test on such magnets, and in our tests on four magnetic dioxides of actinides HSE06 missed the measured gap by 0.3 eV on average.", "Coordinates of k are in the reciprocal axes of the conventional cell.", "The remaining notes are on the crystal's structure and ground state.", "The ground state's moments on uranium are the spins alone, without the orbital moments that spin–orbit coupling brings. The real moments on uranium, and their order, may be quite different, or they may vanish.", "In our tests on UO₂, CeO₂ and CeF₃, the gap in r²SCAN+U was about 1 to 3 eV too narrow (against the measured gaps in Chen and Kaltsoyannis, J. Phys. Chem. C 126, 11426, 2022; Lukens et al., Chemical Science, 2023; and Itoh et al., Journal of Luminescence, 2009).", "With spin–orbit coupling a gap in r²SCAN+U is usually too narrow, so it needn't be nearer the real one than the gap without.", "r²SCAN+U can choose the wrong magnetic order, or give one to a crystal that really has none."], "caution": "The crystal's structure or ground state is in some doubt; see the notes after the results.", "structure": {"cell": {"a": 9.205, "c": 24.94}, "sites": [["K", "6b", 0, 0, 0], ["U", "12c", 0, 0, 0.1497], ["P", "18e", 0.2946, 0, 0.25], ["O", "36f", 0.0203, 0.1982, 0.9086], ["O", "36f", 0.0278, 0.2137, 0.2001]], "relaxed_in": "r²SCAN+U (U = 1 eV on uranium)", "starting_structure": "a calculated one from the Materials Project"}, "values": {"refractive_index_at_long_wavelengths": 1.63, "electronic_permittivity": 2.64, "refractive_index_at_589_nm": 1.65, "refractive_index_at_589_nm_by_polarisation": {"across c": 1.64, "along c": 1.66}, "birefringence_at_long_wavelengths": 0.019, "birefringence_at_589_nm": 0.02, "abbe_number": 45, "onset_of_direct_absorption_at_1_per_μm_eV": 3.62, "onset_above_band_gap_eV": 0.31, "onset_of_direct_absorption_at_10_per_μm_eV": 6.05, "direct_absorption_at_589_nm_per_μm": 0, "efficiency_of_an_ideal_solar_cell_0.5_μm_thick_by_direct_absorption_percent": 0.9}, "ground_state": {"method": "r²SCAN+U", "program": "dft", "energy_above_hull_meV_per_atom": 0, "magnetic_order": "ferromagnetic", "kind_of_order_is_decided_in_this_method": false}, "notes_on_the_results": {"notes": ["Every transition is moved up by 1.47 eV, which makes the least direct gap 3.32 eV, as in HSE06. That is also its band gap, to within 0.02 eV.", "The transition across r²SCAN+U's least direct gap, at the zone-boundary point k = (0, 0.5, 1), is forbidden or nearly so: its Kane energy 2|p|²/m is under 0.01 eV. No transition at that point up to 3.0 eV higher has a mean Kane energy of 1 eV.", "Direct absorption that is under 1 per μm, but can still matter in a thick piece, begins at the least direct gap of 3.32 eV.", "Some polarisation reaches 1 per μm at 3.42 eV, and each has done so by 3.62 eV. But they don't all reach it at once until 3.84 eV.", "Up to 10 eV, the mean ε₂, smoothed, has peaks of 1.5 at 6.6 eV, 1.4 at 7.0 eV and 2.0 at 9.4 eV.", "In a magnet one shift for all transitions is crude, and those within an ion's own shell, which colour many such crystals, are missing. Its magnetic order, with its orbitals, has less symmetry than the given structure, and so adds to any difference between polarisations. Domains, or warmth, would average that part out. With uranium, spin–orbit coupling could lower the edge by anything from almost nothing to about 1.2 eV, depending on which states form it. If p, d or f levels of uranium form a band edge, spin–orbit coupling mixes them, which can brighten a weak or forbidden transition, though not one that parity forbids, and can shrink the spread between polarisations. r²SCAN+U misplaces the f levels of uranium, so the transitions from or to them are unreliable.", "The remaining notes are on the crystal's structure and ground state.", "The magnetic order is undecided, since the lowest states are too close to rank with confidence.", "The gap depends on the order: in r²SCAN+U and on the same k-points, another state, with opposed spins and no net moment, has a gap that is 0.09 eV wider.", "An order of the f orbitals strains the crystal by up to 0.6% and shifts atoms by up to 0.05 Å, which is averaged out in the structure that is given."]}, "run_times": {"this_property": ["HSE06 single point with band energies, 2 runs (36 atoms, 16 k-points, bands at 3 k-points, spin-polarised): 10 to 13 min each on 32 vCPUs (AMD EPYC).", "PBEsol+U single point, 2 runs (36 atoms, 6 k-points, spin-polarised): 48 s to 2.0 min each on 4 vCPUs (AMD EPYC).", "PBEsol+U search for the lowest filling of the orbitals (36 atoms, 6 k-points, spin-polarised, light settings): 5.6 min on 4 vCPUs (AMD EPYC).", "r²SCAN+U single point with independent-particle optics, 2 runs (36 atoms, 72 k-points, spin-polarised): 2.3 min (1 k-point for the optics, 102 empty bands) and 52 min (171 empty bands) on 16 vCPUs (AMD EPYC).", "Together these used 27 vCPU-hours."]}}